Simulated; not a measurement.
{"formula": "CsLi6TaO6", "space_group": "R-3m", "property": "band gap", "method": {"name": "HSE06, without phonons or spin–orbit coupling, but for the values that name the coupling", "program": "dft"}, "notes": ["The change that spin–orbit coupling makes to the gap is from HSE06 made self-consistent with it.", "Coordinates of k are in the reciprocal axes of the conventional cell."], "structure": {"cell": {"a": 8.326, "c": 7.35}, "sites": [["Cs", "3a", 0, 0, 0], ["Li", "18g", 0.3419, 0, 0.5], ["Ta", "3b", 0, 0, 0.5], ["O", "18h", 0.1175, 0.8825, 0.6498]], "relaxed_in": "r²SCAN", "starting_structure": "a calculated one, made by putting other elements into a structure from the Materials Project or the Crystallography Open Database and relaxing it with the learned potential PET-OMat"}, "values": {"band_gap_eV": 5.99, "gap_type": "indirect", "valence_top_at": "Γ", "conduction_bottom_at": "zone-boundary point k = (0.5, 0.5, 0)", "least_direct_gap_eV": 6.35, "least_direct_gap_at": "Γ", "band_gap_with_spin_orbit_eV": 5.94, "least_direct_gap_with_spin_orbit_eV": 6.21}, "ground_state": {"method": "r²SCAN", "program": "dft", "energy_above_hull_meV_per_atom": 8, "band_gap_eV": 4.88, "band_gap_with_spin_orbit_eV": 4.81, "magnetic_order": "none"}, "notes_on_the_results": {"on_the_method": {"known_error": "In our tests on 35 oxides of early transition metals to which it gave over 4 eV, HSE06's gap was always wider than the measured one, mostly an edge of absorption, by 1.0 eV on average."}}, "run_times": {"this_property": ["HSE06 single point with band energies, 2 runs (14 atoms): 7 s (3×3×3 k-mesh, bands at 1 k-point) and 20 s (54 k-points, bands at 3 k-points) on 16 vCPUs (Intel Xeon).", "HSE06+SOC single point with band energies (14 atoms, 3×3×3 k-mesh, bands at 1 k-point): 43 s on 16 vCPUs (Intel Xeon).", "Together these used 19 vCPU-minutes."]}}